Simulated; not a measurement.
{"formula": "MgCd5P2Cl6", "space_group": "P-3m1", "property": "electric field gradients and quadrupole couplings", "method": {"name": "r²SCAN+rVV10", "program": "dft", "known_error": "In our tests on 74 crystals, 83 quadrupole couplings of various elements lay typically 10% from the measured ones, and within 25% four times in five, though small ones can be far off."}, "notes": ["The gradients are for atoms at rest. Vzz is the tensor's principal value of largest size. A coupling is the size of eQVzz/h, for the isotope's tabulated quadrupole moment Q (Stone, IAEA, INDC(NDS)-0833, 2021). A site's number counts its element's sites in the structure's order.", "The remaining notes are on the crystal's structure and ground state.", "The gap in r²SCAN+rVV10 is typically 20 to 30% too narrow, by our tests."], "caution": "Some of these results are doubtful; see the notes after them.", "values": {"sites": {"Mg": {"Vzz_1e21_V_per_m2": 0.47, "asymmetry": 0.0, "isotope": "25Mg", "quadrupole_coupling_size_MHz": 2.27, "highest_NQR_line_MHz": 0.68}, "Cd1": {"Vzz_1e21_V_per_m2": -15.6, "asymmetry": 0.0}, "Cd2": {"Vzz_1e21_V_per_m2": -35.9, "asymmetry": 0.02}, "P": {"Vzz_1e21_V_per_m2": 2.41, "asymmetry": 0.0}, "Cl": {"Vzz_1e21_V_per_m2": 7.35, "asymmetry": 0.84, "Vzz_axis": "at 44° to its shortest bond (to Mg)", "isotope": "35Cl", "quadrupole_coupling_size_MHz": 14.5, "highest_NQR_line_MHz": 8.06}}}, "structure": {"cell": {"a": 7.522, "c": 7.109}, "sites": [["Mg", "1a", 0, 0, 0], ["Cd", "2d", "1/3", "2/3", 0.0035], ["Cd", "3f", 0.5, 0, 0.5], ["P", "2d", "1/3", "2/3", 0.348], ["Cl", "6i", 0.1641, 0.8359, 0.8072]], "relaxed_in": "r²SCAN+rVV10", "starting_structure": "a calculated one, made by putting other elements into a structure from the Materials Project or the Crystallography Open Database and relaxing it with the learned potential PET-OMat"}, "ground_state": {"method": "r²SCAN+rVV10", "program": "dft", "energy_above_hull_meV_per_atom": 13, "magnetic_order": "none"}, "notes_on_the_results": {"notes": ["By Löwdin's projections, Cl's p orbital along the axis of Vzz holds 1.86 electrons, and the two across it 1.94 each on average. These counts move charge from anions to cations, so they compare only between sites with like neighbours, and to about 0.03 electron. In our tests an imbalance of under 0.2 electron followed the gradient poorly.", "Where the asymmetry is near 1, Vzz's sign and axis say little."]}, "run_times": {"this_property": ["r²SCAN+rVV10 single point with electric field gradients (14 atoms, 150 k-points): 35 s on 4 vCPUs (Intel Xeon).", "r²SCAN+rVV10 single point (14 atoms, 150 k-points): 45 s on 4 vCPUs (Intel Xeon).", "Together these used 5.3 vCPU-minutes."]}}